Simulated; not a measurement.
{"formula": "BiSc3(BO3)4", "space_group": "R32", "property": "Pockels effect", "method": {"name": "r²SCAN perturbation theory for χ⁽²⁾, the Raman tensors, the Born charges and the vibrations at Γ, in a clamped cell at 0 K and at low optical frequency", "program": "The DFT code, with our own scripts for combining those by Veithen, Gonze and Ghosez's formula", "known_error": "In our tests of χ⁽²⁾, from which the electrons' part follows, on 17 crystals with gaps over 1.5 eV in r²SCAN, a main entry was typically 15% from the one measured with infrared light and at worst 3 times it, in NaNO₂, and small entries were far rougher."}, "notes": ["The electrons' response keeps r²SCAN's own gap, which is about 4.5 eV on its k-mesh, though a mesh can miss the band edges. The electrons' part of r doesn't rest on the vibrations, and is given for its own best directions.", "The tests that give the known error had no compound of Bi.", "The values leave out spin–orbit coupling.", "The remaining notes are on the crystal's structure and ground state.", "With spin–orbit coupling a gap in r²SCAN is usually too narrow, so it needn't be nearer the real one than the gap without."], "structure": {"cell": {"a": 9.813, "c": 7.91}, "sites": [["Bi", "3a", 0, 0, 0], ["Sc", "9d", 0.5478, 0, 0], ["B", "3b", 0, 0, 0.5], ["B", "9e", 0.4525, 0, 0.5], ["O", "9e", 0.5921, 0, 0.5], ["O", "9e", 0.8597, 0, 0.5], ["O", "18f", 0.019, 0.2108, 0.179]], "relaxed_in": "r²SCAN", "starting_structure": "a calculated one from the Alexandria database"}, "values": {"largest_r_pm_per_V": null, "largest_n3r_pm_per_V": null, "largest_n3r_over_the_permittivity_along_the_field_pm_per_V": null, "largest_electrons_part_pm_per_V": 1.26, "refractive_indices_for_light_polarised": {"across c": 1.986, "along c": 1.897}}, "ground_state": {"method": "r²SCAN", "program": "dft", "energy_above_hull_meV_per_atom": 0, "magnetic_order": "none"}, "notes_on_the_results": {"notes": ["No r is given. A vibration at Γ is imaginary, at 63i cm⁻¹, so in r²SCAN the crystal would distort, unless zero-point motion or heat holds it. The ions' response is given only at a minimum. That vibration's kinetic energy is 90% O. Moving the atoms along the vibration at 63i cm⁻¹ would lower the space group to R3.", "The remaining notes are on the crystal's structure and ground state.", "Without spin–orbit coupling, a wide gap in r²SCAN of an oxide of Bi is typically within about 10% of the measured edge of absorption."]}, "run_times": {"this_property": ["r²SCAN DFPT Raman tensors and χ⁽²⁾ with their ground state (20 atoms, 3×3×3 k-mesh, further k-points of its own for the field's response): 24 s on 16 vCPUs (AMD EPYC).", "r²SCAN DFPT Γ-point phonons, permittivity and Born charges with their ground state (20 atoms, 54 k-points, further k-points of its own for the field's response): 38 s on 16 vCPUs (AMD EPYC).", "Together these used 17 vCPU-minutes."]}}